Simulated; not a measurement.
{"material": "amorphous SiO₂/largely crystalline HfO₂ with an oxide layer of 50% Cs and 50% Hg", "family": "dipole layers between amorphous silica and largely crystalline hafnia", "design": {"dopant": "Hg", "codopant": "Cs", "share": 50}, "added_cations_1e14_per_cm2": {"Cs": 3.63, "Hg": 3.63}, "method": "Learned potentials made this structure. NEP89 quenched the two films, and PET-MAD relaxed them, and then, with every mass set to 25 u, melted the middle of the stack at 5000 K, held it at 3200 K for 4.5 ps, cooled it to 1400 K in 9 ps and then to 100 K, and relaxed it. r²SCAN at 500 eV (PAW, Γ point, dipole correction) then relaxed it for up to 12 steps, towards 0.12 eV/Å. Atoms tagged 0 stayed where the potentials put them, and those tagged 2 moved as one body. The undoped stacks' and crystalline oxides' values were calculated beforehand in the DFT code, with the same PAW files. A threshold shift is the vacuum step of a blank, which is the same stack with a layer of HfO₂, less this stack's.", "check_against_measurements": "This method missed its check: for six elements, differences between mean shifts were 0.32 V off, where 0.25 was allowed and predicting no change gives 0.44. That supports a large change's direction, and not its size. The other quantities are unchecked. No measured shift was compared for Cs. No measured shift was compared for Hg.", "limits": "There is no silicon channel, gate metal or fixed charge, and the layer was put at the interface by hand. The potentials have no explicit long-range electrostatics. PET-MAD's energies favour large dipoles more than r²SCAN's do, so it probably exaggerates differences between layers. The slab's free faces can set its gap. The melt's height is fixed by an assumed volume for each oxide, which the added thickness mostly repeats.", "note": "This is one small glass. Its step scatters from glass to glass by 0.6 to 1.2 V, depending on the layer, so only the mean of many is a prediction. A state's shares are as the DFT code divides it among the atoms, and another division would give other shares.", "zero_of_the_shifts": "The blank only adds HfO₂ to HfO₂, which should shift nothing, yet its vacuum step lies 0.26 ± 0.05 V from that of the stack with no layer, for an unknown cause. So the zero of these shifts is unsure by about that much, and those from the blank were mostly more negative than the measured ones.", "threshold_shift_of_all_cells_V": {"mean": -1.656, "standard_error": 0.107, "cells": 99, "mean_from_the_stack_with_no_layer": -1.392}, "r2SCAN": {"vacuum_step_hafnia_less_silica_eV": 0.296, "slab_gap_eV": 3.044, "highest_filled_state_shares": {"O": 0.94, "Si": 0.0, "Hf": 0.04, "Cs": 0.01, "Hg": 0.01}, "lowest_empty_state_shares": {"O": 0.53, "Si": 0.03, "Hf": 0.04, "Cs": 0.06, "Hg": 0.35}, "threshold_shift_V": -0.75, "largest_force_left_eV_per_angstrom": 0.115, "dopants": {"Cs": {"effective_coordination_number": 5.2, "oxygen_bond_angstrom": 3.123, "share_of_its_oxygens_on_Si": 0.37, "share_of_its_oxygens_on_Hf": 0.58}, "Hg": {"effective_coordination_number": 2.23, "oxygen_bond_angstrom": 2.048, "share_of_its_oxygens_on_Si": 0.25, "share_of_its_oxygens_on_Hf": 0.62}}, "Si_O_Si_bridges": 46, "oxygens_on_one_Si": 4, "O_O_bonds": 0}, "structure_from_the_learned_potentials": {"cell_angstrom": [10.5, 10.5, 30.0], "elements": "O O Si Si Si O O O Si O O Si O O Si O Si O Si Si O O O O O Si O Si O O O O Si O Si Si O O Si O O O O Si O O O O O O Si O O Si O O O O O O Si O Si O Si Si O O O Si Si O O O O O O O Hf O O Hf O Hf O Hf Hf O Hf O Hf Hf O O Hf O O O Hf O O O O O O Hf O O Hf O O Hf O O Hf O Hf O Hf O Hf Hf Hf O Hf O Hf O O O Hf O O O O O O O O O Hf O O Hf Cs Hg Cs O Hg Hg O Cs O O Cs Hg O O", "tags": "11100011100110011011101000011110000000100010011110101111001111101011100022111121112122111221121122212221122111211111211112212211121212112211111211111111111111", "positions_angstrom": [[6.372, 0.006, 11.203], [9.118, 9.95, 11.144], [0.835, 5.934, 11.133], [5.177, 0.056, 6.946], [10.236, 8.836, 7.332], [8.065, 0.122, 8.645], [1.726, 4.652, 11.62], [3.963, 0.356, 10.804], [5.688, 3.19, 11.202], [1.141, 4.42, 7.725], [4.697, 5.555, 5.765], [2.432, 7.601, 13.0], [7.892, 7.515, 11.662], [2.021, 5.082, 5.36], [1.091, 3.98, 6.159], [1.574, 10.274, 10.451], [6.066, 9.819, 12.672], [6.965, 6.523, 6.908], [9.372, 10.4, 9.612], [6.257, 5.506, 9.455], [1.085, 6.243, 9.562], [5.476, 10.496, 8.509], [7.619, 6.415, 9.238], [4.266, 1.364, 6.547], [8.49, 2.088, 6.916], [3.159, 6.142, 5.891], [2.283, 10.496, 5.575], [5.386, 0.562, 10.029], [9.624, 7.986, 13.173], [10.286, 1.255, 9.497], [5.208, 6.503, 10.176], [9.384, 10.019, 6.536], [2.674, 8.983, 6.089], [4.204, 9.258, 6.666], [2.622, 1.268, 6.559], [8.585, 3.684, 6.572], [8.774, 4.814, 7.753], [2.877, 6.382, 7.478], [1.414, 1.136, 9.561], [6.706, 0.15, 6.339], [2.934, 7.616, 5.207], [1.292, 8.655, 6.92], [1.268, 7.23, 11.962], [8.154, 0.487, 7.067], [1.854, 2.555, 5.98], [7.592, 9.669, 13.254], [3.111, 4.593, 9.42], [5.21, 10.456, 13.891], [6.563, 4.412, 10.603], [9.471, 7.399, 7.139], [2.758, 3.751, 10.748], [7.084, 4.106, 5.981], [8.359, 5.564, 13.692], [8.604, 8.876, 12.245], [5.638, 2.145, 9.963], [5.475, 8.378, 12.23], [10.009, 3.853, 5.726], [5.543, 4.683, 8.129], [3.526, 8.347, 10.411], [9.797, 5.697, 11.501], [8.884, 6.537, 12.579], [2.191, 7.304, 14.533], [2.905, 9.675, 11.103], [2.164, 1.002, 8.119], [4.569, 7.436, 11.285], [2.068, 5.464, 8.541], [3.701, 6.684, 12.454], [2.028, 2.381, 10.362], [4.13, 3.554, 11.586], [8.352, 6.4, 7.771], [6.032, 5.204, 6.655], [10.206, 9.215, 8.912], [9.396, 3.382, 23.148], [1.89, 10.243, 22.53], [10.245, 1.779, 21.316], [0.2, 8.282, 16.862], [3.227, 5.696, 16.946], [5.312, 9.213, 20.209], [3.333, 8.643, 22.978], [8.21, 9.479, 17.67], [7.479, 4.658, 21.076], [0.982, 0.231, 20.57], [9.974, 8.726, 24.793], [5.763, 3.69, 21.686], [1.921, 1.648, 24.454], [3.102, 1.606, 22.792], [6.541, 9.816, 18.641], [4.989, 5.708, 21.973], [1.146, 6.924, 20.601], [4.15, 3.425, 22.944], [8.707, 1.464, 22.944], [3.593, 8.551, 18.868], [0.388, 8.797, 20.472], [6.831, 4.799, 23.689], [5.937, 0.048, 21.896], [5.242, 8.765, 17.637], [9.787, 7.076, 22.907], [7.233, 7.789, 24.72], [5.958, 6.663, 23.768], [2.834, 10.434, 19.32], [9.901, 10.218, 22.653], [1.525, 3.598, 22.655], [2.002, 8.694, 24.608], [6.946, 2.089, 22.211], [10.484, 0.239, 18.854], [0.647, 6.969, 24.368], [1.744, 6.858, 22.67], [2.254, 2.0, 20.763], [3.315, 4.913, 18.793], [2.396, 5.154, 20.831], [1.913, 5.074, 24.678], [3.978, 1.771, 19.272], [2.878, 8.803, 16.786], [4.747, 1.518, 21.207], [1.77, 7.022, 16.525], [10.32, 2.798, 13.003], [8.74, 5.286, 22.909], [7.312, 7.253, 19.512], [0.74, 3.586, 20.683], [9.488, 3.457, 19.4], [9.889, 8.828, 18.505], [3.044, 5.219, 22.969], [0.533, 3.431, 24.349], [10.021, 6.839, 19.198], [8.403, 8.586, 23.314], [9.916, 1.466, 24.636], [5.743, 7.218, 20.748], [10.129, 5.279, 21.178], [7.494, 0.033, 20.413], [7.4, 10.379, 23.312], [8.488, 5.619, 19.595], [9.937, 5.257, 24.689], [4.549, 6.597, 19.295], [5.417, 8.434, 22.531], [7.432, 7.04, 22.236], [3.04, 8.129, 21.011], [3.962, 6.81, 24.03], [4.328, 0.067, 23.216], [9.777, 2.631, 16.375], [3.424, 3.04, 17.908], [10.138, 4.11, 17.464], [4.773, 3.74, 19.924], [8.362, 5.026, 17.716], [0.708, 10.316, 24.242], [3.652, 4.098, 14.625], [4.163, 9.498, 15.385], [0.506, 0.268, 15.303], [0.461, 5.433, 16.089], [8.424, 1.73, 19.667], [10.489, 4.276, 14.402], [1.267, 4.246, 18.792], [7.27, 7.075, 15.961], [5.633, 1.049, 18.35], [2.678, 9.223, 12.677], [6.98, 2.063, 15.911], [8.375, 2.836, 12.665], [2.046, 7.158, 18.735], [6.362, 2.709, 12.582]]}, "structure_after_r2SCAN": {"cell_angstrom": [10.5, 10.5, 30.0], "elements": "O O Si Si Si O O O Si O O Si O O Si O Si O Si Si O O O O O Si O Si O O O O Si O Si Si O O Si O O O O Si O O O O O O Si O O Si O O O O O O Si O Si O Si Si O O O Si Si O O O O O O O Hf O O Hf O Hf O Hf Hf O Hf O Hf Hf O O Hf O O O Hf O O O O O O Hf O O Hf O O Hf O O Hf O Hf O Hf O Hf Hf Hf O Hf O Hf O O O Hf O O O O O O O O O Hf O O Hf Cs Hg Cs O Hg Hg O Cs O O Cs Hg O O", "tags": "11100011100110011011101000011110000000100010011110101111001111101011100022111121112122111221121122212221122111211111211112212211121212112211111211111111111111", "positions_angstrom": [[6.46, 0.202, 11.102], [9.122, 9.902, 11.128], [0.843, 6.003, 11.137], [5.177, 0.056, 6.946], [10.236, 8.836, 7.332], [8.065, 0.122, 8.645], [1.727, 4.721, 11.621], [3.986, 0.478, 10.738], [5.64, 3.265, 11.191], [1.141, 4.42, 7.725], [4.697, 5.555, 5.765], [2.544, 7.688, 12.885], [7.828, 7.474, 11.64], [2.021, 5.082, 5.36], [1.091, 3.98, 6.159], [1.555, 10.38, 10.453], [6.076, 9.973, 12.523], [6.965, 6.523, 6.908], [9.367, 10.397, 9.611], [6.228, 5.58, 9.422], [1.105, 6.277, 9.553], [5.476, 10.496, 8.509], [7.647, 6.413, 9.234], [4.266, 1.364, 6.547], [8.49, 2.088, 6.916], [3.159, 6.142, 5.891], [2.283, 10.496, 5.575], [5.408, 0.693, 9.972], [9.551, 7.949, 13.165], [10.246, 1.272, 9.456], [5.19, 6.71, 9.902], [9.384, 10.019, 6.536], [2.674, 8.983, 6.089], [4.204, 9.258, 6.666], [2.622, 1.268, 6.559], [8.585, 3.684, 6.572], [8.774, 4.814, 7.753], [2.877, 6.382, 7.478], [1.373, 1.203, 9.536], [6.706, 0.15, 6.339], [2.934, 7.616, 5.207], [1.292, 8.655, 6.92], [1.268, 7.283, 11.992], [8.154, 0.487, 7.067], [1.854, 2.555, 5.98], [7.548, 9.673, 13.177], [3.125, 4.621, 9.422], [5.187, 10.686, 13.647], [6.415, 4.582, 10.668], [9.471, 7.399, 7.139], [2.729, 3.795, 10.753], [7.084, 4.106, 5.981], [8.337, 5.49, 13.64], [8.55, 8.832, 12.212], [5.63, 2.286, 9.88], [5.458, 8.577, 11.972], [10.009, 3.853, 5.726], [5.543, 4.683, 8.129], [3.474, 8.493, 10.222], [9.796, 5.749, 11.447], [8.838, 6.503, 12.546], [2.47, 7.459, 14.432], [2.926, 9.793, 11.014], [2.164, 1.002, 8.119], [4.564, 7.597, 11.057], [2.068, 5.464, 8.541], [3.754, 6.783, 12.211], [1.94, 2.475, 10.314], [4.072, 3.522, 11.598], [8.352, 6.4, 7.771], [6.032, 5.204, 6.655], [10.206, 9.215, 8.912], [9.922, 3.639, 22.924], [2.416, 10.499, 22.305], [10.769, 2.019, 21.085], [0.593, 8.441, 16.741], [3.716, 5.912, 16.719], [5.846, 9.459, 19.965], [3.859, 8.9, 22.753], [8.652, 9.728, 17.426], [7.978, 4.923, 20.849], [1.508, 0.456, 20.336], [10.501, 8.983, 24.568], [6.283, 3.944, 21.467], [2.447, 1.904, 24.23], [3.628, 1.863, 22.567], [6.991, 10.156, 18.376], [5.517, 5.974, 21.748], [1.638, 7.152, 20.417], [4.676, 3.681, 22.719], [9.234, 1.72, 22.719], [4.075, 8.779, 18.68], [0.906, 9.03, 20.263], [7.358, 5.056, 23.464], [6.458, 0.301, 21.673], [5.659, 9.121, 17.398], [10.313, 7.333, 22.682], [7.76, 8.046, 24.495], [6.484, 6.92, 23.543], [3.342, 10.689, 19.121], [10.427, 10.474, 22.428], [2.052, 3.855, 22.43], [2.528, 8.951, 24.383], [7.474, 2.337, 21.966], [10.948, 0.45, 18.655], [1.173, 7.226, 24.143], [2.27, 7.115, 22.445], [2.776, 2.26, 20.543], [3.82, 5.188, 18.598], [2.909, 5.402, 20.612], [2.439, 5.33, 24.453], [4.461, 2.046, 19.07], [3.244, 8.945, 16.679], [5.271, 1.775, 20.983], [2.158, 7.174, 16.416], [10.296, 2.888, 12.931], [9.267, 5.543, 22.684], [7.857, 7.487, 19.264], [1.258, 3.812, 20.483], [9.974, 3.698, 19.218], [10.283, 9.055, 18.36], [3.57, 5.476, 22.744], [1.059, 3.688, 24.124], [10.547, 7.057, 19.01], [8.929, 8.842, 23.09], [10.443, 1.723, 24.411], [6.292, 7.478, 20.52], [10.646, 5.509, 20.975], [8.005, 0.259, 20.149], [7.926, 10.636, 23.087], [9.019, 5.85, 19.384], [10.463, 5.514, 24.464], [5.092, 6.861, 19.058], [5.944, 8.691, 22.306], [7.962, 7.306, 22.0], [3.562, 8.39, 20.794], [4.489, 7.066, 23.805], [4.855, 0.324, 22.991], [10.152, 2.801, 16.219], [3.97, 3.309, 17.669], [10.62, 4.259, 17.292], [5.274, 4.008, 19.708], [8.874, 5.254, 17.494], [1.235, 10.573, 24.017], [3.645, 3.916, 14.717], [4.326, 9.747, 15.217], [0.152, 0.239, 14.934], [0.931, 5.522, 15.856], [8.946, 1.951, 19.444], [10.653, 4.367, 14.282], [1.779, 4.43, 18.575], [7.516, 7.343, 15.895], [6.14, 1.409, 18.137], [2.735, 9.306, 12.56], [7.11, 3.296, 16.159], [8.354, 2.911, 12.647], [2.572, 7.295, 18.567], [6.35, 2.761, 12.534]]}, "run_times": ["melt and quench of 2 cells with the learned potential PET-MAD, 64 runs (158 atoms): 2,548 to 8,130 s each on 4 vCPUs (AMD EPYC, Intel Xeon).", "r²SCAN relaxation, 119 runs (158 atoms): 164 to 1,508 s each on 16 vCPUs (AMD EPYC, Intel Xeon).", "HSE06 single point, 3 runs (158 atoms): 474 to 675 s each on 16 vCPUs (AMD EPYC)."]}